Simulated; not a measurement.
{"formula": "NaScMo2O8", "space_group": "P-3m1", "property": "effective masses", "method": {"name": "r²SCAN without spin–orbit coupling or phonons, as the bare bands' conductivity masses, averaged over each edge's carriers at 300 K", "program": "The DFT code and BoltzTraP2 26.3.1", "known_error": "We have no test on bands as narrow as its holes', whose masses depend strongly on the functional, and whose real carriers often hop as small polarons, while in our tests the electrons' masses of 12 semiconductors were 8% off HSE06's."}, "notes": ["A carrier's mass is the harmonic mean over directions.", "The distance to the next band is the least at one k-point, among the states within 0.1 eV of the edge.", "The remaining notes are on the crystal's structure and ground state.", "In a wide-gap oxide of Ti, V, Nb, Ta, Mo or W, the gap in r²SCAN is typically 0 to 15% below the measured edge of absorption, by our tests."], "structure": {"cell": {"a": 5.774, "c": 6.439}, "sites": [["Na", "1a", 0, 0, 0], ["Sc", "1b", 0, 0, 0.5], ["Mo", "2d", "1/3", "2/3", 0.2136], ["O", "2d", "1/3", "2/3", 0.9475], ["O", "6i", 0.1637, 0.8363, 0.2993]], "relaxed_in": "r²SCAN", "starting_structure": "a calculated one from the Open Quantum Materials Database"}, "values": {"electron_mass_mₑ": 1.6, "electron_masses_by_direction_mₑ": {"in the ab plane": 1.1, "along c": 17}, "electron_density_of_states_mass_mₑ": 3.5, "effective_density_of_conduction_states_at_300_K_per_cm3": 1.6e+20, "conduction_bottom_at": "Γ", "distance_to_the_next_conduction_band_eV": 0.0, "hole_mass_mₑ": 3.8, "hole_masses_by_direction_mₑ": {"in the ab plane": 2.7, "along c": 18}, "hole_density_of_states_mass_mₑ": 6.7, "effective_density_of_valence_states_at_300_K_per_cm3": 4.3e+20, "valence_top_at": "Γ", "distance_to_the_next_valence_band_eV": 0.02}, "ground_state": {"method": "r²SCAN", "program": "dft", "energy_above_hull_meV_per_atom": 10, "magnetic_order": "none"}, "notes_on_the_results": {"notes": ["Two bands meet at the conduction bottom, to within 5 meV.", "The remaining notes are on the crystal's structure and ground state.", "Another structure of this formula, one built by analogy with a form of NaInMo₂O₈, in space group P-1, lies 10 meV per atom below the crystal."]}, "run_times": {"this_property": ["r²SCAN single point with band energies (12 atoms, 4×4×4 k-mesh, bands at 42 k-points): 10 s on 4 vCPUs (Intel Xeon).", "r²SCAN single point with band energies, 4 runs (12 atoms, 4×4×4 k-mesh): from 7 s (bands at 108 k-points) to 14 s (bands at 234 k-points) on 16 vCPUs (Intel Xeon), summing to 41 s.", "BoltzTraP2, band interpolation and Boltzmann transport (12 atoms, 8 bands, 360 irreducible k-points): 7 s on 4 vCPUs (AMD EPYC).", "Together these used 12 vCPU-minutes."]}}